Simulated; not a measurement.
{"fragment": "SiBrI3", "formula": "SiBrI3", "face": "ScSi(010)", "about": "Part of a network of reactions for the thermal atomic layer deposition of ScSi on itself. The slab was cut from the crystal at rev-vdW-DF2's lattice (a = 3.975, b = 9.870, c = 3.658 Å), and is 7.6 Å thick, with its lowest 50% of atoms held and Sc and Si outermost. In rev-vdW-DF2 it had the lowest surface energy of 26 endings of 9 low-index faces that aren't polar, each in its smallest cell, at chemical potentials midway between those of the film's equilibria with its two neighbouring solids. In rev-vdW-DF2's tests of this slab with Cl, CO and an adatom, a finer k-mesh than the energies' moved an energy of adsorption by up to 0.01 eV (0.6%), a wider cell (where the site was the same) by 0.007 eV (0.3%), and more held layers by 0.02 eV (1.1%), where the percentages are of those energies' mean size. Its low work function can bring the program's warning of density in the vacuum, but 7.5 Å more vacuum moved the energies of HN(CH₃)₂, CH₃ and Br by at most 0.001 eV (0.1% of their binding).", "method": "Plane-wave PAW DFT. rev-vdW-DF2 made the structures and vibrations, from starts that learned potentials proposed, and r²SCAN+rVV10, optB88-vdW and RPBE are single points on those structures. optB88-vdW is close kin to rev-vdW-DF2, so their agreement shows little, and RPBE has no dispersion, so it binds large fragments too weakly. A star marks what is adsorbed. Each fragment is alone in its cell on a clean face, where a film that grows is crowded and rough. Energies are electronic, with no zero-point energy unless they say so. The slab is Sc32Si32, with its lowest 32 atoms held, in a cell of 1.16 nm² by 27.5 Å, with a dipole correction. Its k-mesh is 2×2 shifted for structures and 3×3 for energies, which are extrapolated from a Gaussian smearing of 0.2 eV. Each energy had a search for lower electronic states. rev-vdW-DF2's also tested for a magnet, and the other methods have spin only where it found one. Free molecules and solids were relaxed in rev-vdW-DF2 too, in cells and meshes of their own, and each method has one cutoff for them and the slab. Atoms count as bonded within 1.22 times the sum of their covalent radii plus 0.1 Å, and hollows of different stacking aren't told apart. Wavenumbers are with the slab held still, so by the reduced mass the stretch of a bond to one of its atoms is too low, by up to about half where that atom is much the lighter.", "search": "The learned potential PET-MAD relaxed 112 starts, which were made by bringing the free molecule down onto the face, so a form that lies behind a barrier isn't among them. Another learned potential relaxed 144 more starts. DFT relaxed 2 of the proposed structures.", "known_errors": ["Against 9 binding energies of H, O and small molecules on Ru, Rh and Ir, derived from measurements, the mean absolute error was 0.33 eV (29% of the mean size) in rev-vdW-DF2, 0.49 (43%) in r²SCAN+rVV10, 0.33 (29%) in optB88-vdW and 0.29 (25%) in RPBE. In rev-vdW-DF2, all of them were too strong. RPBE's error is mostly that of NH₃ and two alkanes, which it binds too weakly or not at all. In rev-vdW-DF2, 7 differences between them of over 0.2 eV (0.61 on average) were 25% off, and 100% had the right sign. So rev-vdW-DF2 missed our pass mark (0.2 eV and 25%, with differences under 50% off and 85% right in sign). Trends between faces are barely tested. No measured case had a halogen, a precursor or a large ligand, or was on Mo or a compound.", "A random 75 early fragments were searched again, about three times as hard and from another seed. In rev-vdW-DF2 that found a state over 0.1 eV lower (3% of a mean formation energy) in 6 of them, by at most 0.8 eV. The larger ones among them had had about 50 to 65 starts on PET-MAD, where later ones have 112."], "first_starts_that_became_something_else_on_PET-MAD": {"Br* + 3 I* + Si*": 47, "SiBrI2* + I*": 40, "SiI* + Br* + 2 I*": 10, "SiI3* + Br*": 7, "others": 8}, "outcome": "No minimum was found in which it stays whole. In rev-vdW-DF2 the lowest of its starts relaxed to SiBrI2* + I*.", "run_times": ["a search for a fragment's poses with the learned potential PET-MAD (69 atoms): 401 s on 16 vCPUs (AMD EPYC).", "relaxations with a learned potential, and not DFT (69 atoms): 29 s on one shared H100.", "rev-vdW-DF2 relaxation of a slab, 3 runs (64 to 69 atoms): 66 to 244 s each on 16 vCPUs (AMD EPYC, Intel Xeon).", "rev-vdW-DF2 single point on a slab, with a search for lower electronic states, 2 runs (64 atoms): 44 to 457 s each on 16 vCPUs (Intel Xeon).", "r²SCAN+rVV10 single point on a slab, with a search for lower electronic states (64 atoms): 309 s on 16 vCPUs (Intel Xeon).", "optB88-vdW single point on a slab, with a search for lower electronic states (64 atoms): 57 s on 16 vCPUs (Intel Xeon).", "RPBE single point on a slab, with a search for lower electronic states (64 atoms): 38 s on 16 vCPUs (AMD EPYC)."]}